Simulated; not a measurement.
{"formula": "LiBiP2O7", "space_group": "P2_1", "property": "band gap", "method": {"name": "HSE06, without phonons or spin–orbit coupling, but for the values that name the coupling", "program": "dft", "known_error": "In our tests on 56 compounds of Tl, Pb or Bi, HSE06 without spin–orbit coupling missed the measured gap by 0.5 eV on average, and was usually too wide."}, "notes": ["HSE06's band edges were sought on its k-mesh, at points where the ground state's bands lie at or near their edges, and where its own levels pointed to a narrower gap. So a place that symmetry doesn't fix is usually taken from those bands, and is only rough.", "The change that spin–orbit coupling makes to the gap is from HSE06 made self-consistent with it.", "In our tests on 16 gaps under 4 eV, HSE06 with the coupling was 0.2 eV narrower than measured on average, and it can be 1 eV narrower in an ionic crystal.", "Coordinates of k are in the reciprocal axes of the conventional cell."], "caution": "The crystal's structure or ground state is in some doubt; see the notes after the results.", "values": {"band_gap_eV": 5.8, "gap_type": "indirect", "valence_top_at": "Γ", "conduction_bottom_at": "near k = (0.27, 0, −0.05)", "least_direct_gap_eV": 5.9, "least_direct_gap_at": "near k = (0.27, 0, −0.05)", "band_gap_with_spin_orbit_eV": 4.8, "least_direct_gap_with_spin_orbit_eV": 4.9}, "structure": {"cell": {"a": 4.757, "b": 8.958, "c": 7.346, "beta": 111.1}, "sites": [["Li", "2a", 0.1932, 0, 0.1515], ["Bi", "2a", 0.2376, 0.3482, 0.2507], ["P", "2a", 0.1323, 0.0591, 0.5639], ["P", "2a", 0.4242, 0.673, 0.063], ["O", "2a", 0.1769, 0.5641, 0.4221], ["O", "2a", 0.1434, 0.1005, 0.3678], ["O", "2a", 0.2373, 0.5293, 0.036], ["O", "2a", 0.2321, 0.8124, 0.0362], ["O", "2a", 0.2684, 0.9042, 0.6342], ["O", "2a", 0.3904, 0.1686, 0.0684], ["O", "2a", 0.3456, 0.1812, 0.7145]], "relaxed_in": "r²SCAN", "starting_structure": "a calculated one from the Materials Project"}, "ground_state": {"method": "r²SCAN", "program": "dft", "energy_above_hull_meV_per_atom": 24, "band_gap_eV": 4.93, "band_gap_with_spin_orbit_eV": 3.96, "magnetic_order": "none"}, "notes_on_the_results": {"notes": ["The remaining notes are on the crystal's structure and ground state.", "The crystal's relaxation moved far from the starting structure.", "The crystal lies 24 meV per atom above another structure of this formula, one from the Materials Project in space group P2_1/c."]}, "run_times": {"this_property": ["HSE06 single point with band energies, 2 runs (22 atoms): 15 s (24 k-points, bands at 6 k-points) and 20 s (12 k-points, bands at 3 k-points) on 16 vCPUs.", "HSE06+SOC single point with band energies (22 atoms, 12 k-points, bands at 3 k-points): 3.0 min on 16 vCPUs (Intel Xeon).", "Together these used 57 vCPU-minutes."]}}